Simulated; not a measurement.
{"material": "GaN with Ca on 8.33% of the cation sites and Ti on 8.33% of the cation sites, as a (0001) film at -2% biaxial strain", "series": ["GaN with 4 X on cation sites and 4 Ti on cation sites, in a cell of 48 formula units, as a film at -2% strain: the element X changes", "GaN with 4 Ca on cation sites and 4 Ti on cation sites, in a cell of 48 formula units, as a film: the strain changes", "GaN with 4 Ca on cation sites and 4 X on cation sites, in a cell of 48 formula units, as a film at -2% strain: the element X changes", "GaN with n Ca on cation sites and n Ti on cation sites, in a cell of 48 formula units, as a film at -2% strain: the number n changes"], "method": "Plane-wave PAW DFT in our DFT code, with static nuclei, in a neutral periodic cell of 48 formula units, Ga40Ca4Ti4N48. Structures were searched with the learned potential PET-MAD, which also proposed the steps, and relaxed on r²SCAN+rVV10's forces at the k-point (¼, ¼, ¼). Values in r²SCAN, PBEsol and LDA are each relaxed again in that functional, on its own lattice, and HSE06's are single points on the r²SCAN+rVV10 structures. Energies, gaps and charges are taken on four k-points that include Γ, after a search for lower electronic states, which also tries spin in the main method, and in the others if the gap is narrow. A gap is between the last filled and the first empty level there, a defect's included. The smooth cutoff is centred at 570 eV, or 510 eV in HSE06. The film is a bulk cell with no surfaces, whose plane is held at this strain from the same composition's stress-free wurtzite phase (positive is tensile). Its height is free. The cations are in one fixed quasi-random arrangement. Coordinations are Hoppe's effective ones, with their weighted bond lengths. The dopants' and vacancies' sites aren't searched again in the reversed state, so it can differ in energy. Uniform reversal is a climbing elastic band on which the columns of atoms along c are held in step. The atoms are otherwise free. A barrier is its top over the starting state. That top wasn't tested for a second unstable direction, so a lower way may lie beside it. The polarisation is half the charge that a reversal moves along c, by Berry phases. Those phases, and the images' and the reversed state's energies, are at (¼, ¼, ¼). The steepest slope is the field along c at which the band's own path would run downhill throughout. Nothing is relaxed in a field, so it only estimates the intrinsic coercive field. Real films switch by nuclei and moving walls, at lower fields. The free path holds no atoms, and its barrier depends on the cell's size. It was searched with PET-MAD, on which its way between the saddles rests. The other methods have only the saddle that is highest in the main one.", "known_errors": ["The checks against measurements give mean differences, for r²SCAN+rVV10 unless another method is named. Our marks were set beforehand. A value's is in brackets, and changes between compositions or stresses have to be within 50% of their size, with 80% going the right way.", "The polarisation, against the remanent one of AlScN, AlBN, AlYN, AlGdN, GaScN and ZnMgO films: 7% off on 15 values (mark 10%); the changes are 37% off; 6 of 6 go the right way. This met our marks.", "The steepest slope of a uniform reversal's energy against its polarisation, in stress-free cells, against alloy films' coercive fields: 4.0 times as large on 9 values (mark 50%). This missed our marks. In clamped AlScN it's 6 times. Films switch by nuclei and moving walls.", "That slope's relative changes, against those of coercive fields: the changes are 39% off; 12 of 14 go the right way. This met our marks.", "Barriers have no measured values. Other dopants weren't checked, nor the effects of vacancies.", "VASP's r²SCAN+rVV10 differs by 1% on 6 barriers (of 228 meV per formula unit on average).", "In undoped crystals, on 24 barriers (of 409 meV per formula unit on average), the differences from the RPA are 3% for r²SCAN+rVV10, 4% for r²SCAN, 8% for PBEsol, 4% for LDA and 2% for HSE06.", "The free path is searched twice, the second time harder, and the lower sound one is kept. ", "Our DFT code warns that the Berry phases' mesh is coarse, but 2×2×4 k-points changed 7 polarisations by 0.2% at most.", "Another quasi-random arrangement of the dopants changed 12 uniform barriers by 4% on average, and 19 meV per formula unit at most."], "starting_state": {"r²SCAN+rVV10": {"a_A": 3.174, "c_A": 5.277, "c_over_a": 1.662, "mean_u": 0.3741, "least_and_most_buckling_of_a_column_A": [0.45, 0.74], "volume_per_cation_site_A3": 23.02, "by_element": {"Ga": {"coordination": 3.9, "bond_A": 1.932, "bader_charge_e": 1.66}, "Ca": {"coordination": 4.0, "bond_A": 2.234, "bader_charge_e": 1.44}, "Ti": {"coordination": 3.9, "bond_A": 1.926, "bader_charge_e": 2.04}, "N": {"coordination": 3.8, "bond_A": 1.937, "bader_charge_e": -1.67}}, "mean_stress_in_the_plane_GPa": -7.7}, "gap_eV": {"r²SCAN+rVV10": 2.01, "HSE06": 2.94}}, "uniform_reversal": {"by the layered hexagonal structure": {"motion": "Each buckled layer flattens, and buckles the other way.", "barrier_meV_per_formula_unit": {"r²SCAN+rVV10": 567.9, "r²SCAN": 555.3, "PBEsol": 534.0, "LDA": 560.9, "HSE06": 567.5}, "polarisation_uC_per_cm2": {"r²SCAN+rVV10": 136.1, "r²SCAN": 135.4, "PBEsol": 135.8, "LDA": 138.6}, "steepest_slope_as_a_field_there_and_back_MV_per_cm": {"r²SCAN+rVV10": [44.2, 44.2], "r²SCAN": [43.5, 44.4], "PBEsol": [42.4, 42.5], "LDA": [44.6, 44.8]}, "reversed_state's_energy_meV_per_formula_unit": {"r²SCAN+rVV10": 7.7, "r²SCAN": 7.5, "PBEsol": 6.4, "LDA": 6.8}, "r²SCAN+rVV10": {"anions'_mean_travel_against_the_cations_A": 1.334, "effective_charge_of_an_anion_over_that_travel_e": -2.93, "images": {"charge_switched_uC_per_cm2": [0.0, 2.1, 12.9, 34.3, 63.0, 97.0, 136.8, 179.0, 215.4, 243.5, 263.2, 270.8, 272.2], "energy_meV_per_formula_unit": [0.0, 9.1, 56.2, 178.8, 354.9, 506.6, 568.1, 502.2, 336.8, 163.7, 55.3, 17.0, 7.7], "largest_force_left_eV_per_A": 0.04}}, "top": {"r²SCAN+rVV10": {"a_A": 3.174, "c_A": 5.254, "c_over_a": 1.655, "mean_u": 0.5015, "least_and_most_buckling_of_a_column_A": [-0.03, 0.0], "volume_per_cation_site_A3": 22.92, "by_element": {"Ga": {"coordination": 3.1, "bond_A": 1.836, "bader_charge_e": 1.66}, "Ca": {"coordination": 3.9, "bond_A": 2.174, "bader_charge_e": 1.4}, "Ti": {"coordination": 3.7, "bond_A": 1.896, "bader_charge_e": 2.06}, "N": {"coordination": 3.0, "bond_A": 1.849, "bader_charge_e": -1.67}}, "mean_stress_in_the_plane_GPa": -25.5}, "gap_eV": {"r²SCAN+rVV10": 2.09, "HSE06": 2.9}}}}, "lowest_free_path_found": {"search": "PET-MAD relaxed 10 paths, towards 1 reversed state. The one that was kept, by its r²SCAN+rVV10 top, began as the route by the layered hexagonal structure, taken by single columns. It has 18 high summits in PET-MAD, of which r²SCAN+rVV10 refined 1.", "barrier_meV_per_formula_unit": {"r²SCAN+rVV10": 102.3, "r²SCAN": 97.0, "PBEsol": 95.0, "LDA": 101.4, "HSE06": 94.9}, "r²SCAN+rVV10": {"barrier_eV_per_cell": 4.91, "barrier_over_the_lowest_uniform_one": 0.18, "columns_at_the_top": {"under a fifth of the way": 13, "on their way": 1, "over four fifths of the way": 10}}, "top": {"r²SCAN+rVV10": {"a_A": 3.174, "c_A": 5.364, "c_over_a": 1.69, "mean_u": 0.4783, "least_and_most_buckling_of_a_column_A": [-0.77, 0.77], "volume_per_cation_site_A3": 23.4, "by_element": {"Ga": {"coordination": 3.9, "bond_A": 1.925, "bader_charge_e": 1.66}, "Ca": {"coordination": 3.9, "bond_A": 2.244, "bader_charge_e": 1.44}, "Ti": {"coordination": 4.0, "bond_A": 1.925, "bader_charge_e": 2.04}, "N": {"coordination": 3.7, "bond_A": 1.931, "bader_charge_e": -1.68}}, "mean_stress_in_the_plane_GPa": -9.1}, "gap_eV": {"r²SCAN+rVV10": 2.0, "HSE06": 2.97}}}, "changes": {"from": "GaN with Ca on 8.33% of the cation sites and Ti on 8.33% of the cation sites, as a (0001) film at 0% biaxial strain", "the barrier to uniform reversal by the layered hexagonal structure, in meV per formula unit": {"r²SCAN+rVV10": 110.5, "r²SCAN": 99.6, "PBEsol": 104.3, "LDA": 113.8, "HSE06": 102.3, "methods_agree_on_the_sign": "yes"}, "the barrier on the lowest free path found, in meV per formula unit": {"r²SCAN+rVV10": 8.4, "r²SCAN": 8.1, "PBEsol": 7.9, "LDA": 8.3, "HSE06": 7.3, "methods_agree_on_the_sign": "yes"}, "the polarisation that reverses by the layered hexagonal structure, in μC/cm²": {"r²SCAN+rVV10": 8.4, "r²SCAN": 8.2, "PBEsol": 8.4, "LDA": 8.7, "methods_agree_on_the_sign": "yes"}}, "r²SCAN+rVV10_structure_at_the_top_by_the_layered_hexagonal_structure": {"cell_A": [[9.522, 0.0, 0.0], [0.0, 10.995, 0.0], [0.0, 0.0, 10.507]], "fractional_positions": {"Ga": "0.0045 0.9980 0.9505; 0.1701 0.2436 0.9896; 0.9994 0.1600 0.2103; 0.1670 0.4131 0.2362; 0.9933 0.0030 0.4807; 0.1576 0.2510 0.4575; 0.9971 0.1725 0.7248; 0.1571 0.4060 0.6999; 0.0058 0.5000 0.9959; 0.1616 0.7575 0.9543; 0.0042 0.6725 0.2243; 0.1667 0.9162 0.2536; 0.9887 0.4999 0.4473; 0.1628 0.7423 0.4923; 0.9990 0.6616 0.7150; 0.1617 0.9209 0.6910; 0.3293 0.0004 0.9779; 0.4903 0.2544 0.9338; 0.3354 0.1675 0.2444; 0.4931 0.4126 0.2213; 0.5055 0.2534 0.5032; 0.3253 0.1606 0.6993; 0.3227 0.4931 0.9485; 0.5017 0.7471 0.9694; 0.4988 0.9172 0.2126; 0.5106 0.7471 0.4796; 0.5072 0.9255 0.7191; 0.8383 0.2575 0.9726; 0.6585 0.1693 0.1784; 0.6728 0.0024 0.4571; 0.8260 0.2461 0.4571; 0.6719 0.1659 0.7485; 0.8397 0.4196 0.7280; 0.6665 0.5036 0.9612; 0.8412 0.7430 0.9637; 0.8351 0.9208 0.2072; 0.6732 0.5003 0.4859; 0.8345 0.7557 0.4564; 0.6846 0.6777 0.7207; 0.8380 0.9160 0.7103", "Ca": "0.3492 0.9953 0.4679; 0.4987 0.4235 0.7175; 0.3363 0.6693 0.7417; 0.6661 0.9922 0.9651", "Ti": "0.3302 0.6599 0.1944; 0.3294 0.5021 0.4743; 0.8292 0.4140 0.2091; 0.6659 0.6658 0.2221", "N": "0.0001 0.9961 0.2297; 0.1671 0.2467 0.2104; 0.9945 0.1679 0.4532; 0.1532 0.4169 0.4437; 0.0004 0.0106 0.7025; 0.1648 0.2472 0.7375; 0.9969 0.1636 0.9828; 0.1674 0.4117 0.9931; 0.9995 0.5009 0.2156; 0.1744 0.7520 0.2125; 0.0004 0.6643 0.4432; 0.1485 0.9054 0.4703; 0.0037 0.4982 0.7285; 0.1449 0.7622 0.7364; 0.0056 0.6651 0.9969; 0.1662 0.9199 0.9761; 0.3309 0.0027 0.2394; 0.4970 0.2502 0.2176; 0.3290 0.1901 0.4870; 0.5066 0.4220 0.4835; 0.3344 0.9921 0.7070; 0.4986 0.2315 0.7217; 0.3334 0.1638 0.9582; 0.4940 0.4232 0.9565; 0.3335 0.4992 0.2636; 0.4958 0.7422 0.2074; 0.3376 0.6737 0.4633; 0.5348 0.8972 0.4185; 0.3037 0.4970 0.6597; 0.5291 0.7637 0.7443; 0.3279 0.6593 0.9787; 0.4748 0.9028 0.0143; 0.6708 0.0031 0.1992; 0.8312 0.2472 0.2106; 0.6611 0.1666 0.4619; 0.8264 0.4129 0.4358; 0.6727 0.0032 0.7237; 0.8319 0.2564 0.7211; 0.6650 0.1896 0.9651; 0.8337 0.4229 0.0024; 0.6581 0.4970 0.2016; 0.8342 0.7561 0.2399; 0.6711 0.6592 0.4382; 0.8307 0.9187 0.4953; 0.6911 0.5170 0.7477; 0.8451 0.7500 0.6816; 0.6724 0.6688 0.0055; 0.8566 0.8993 0.9233"}}, "run_times": ["one route's r²SCAN+rVV10 relaxations and elastic bands in our DFT code, with starts and steps from PET-MAD (96 atoms): 1,365 s on 8 vCPUs (AMD EPYC 9755).", "a search for paths with PET-MAD, and its r²SCAN+rVV10 saddles in our DFT code, 2 runs (96 atoms): 2,455 to 6,742 s each on 16 vCPUs (AMD EPYC 9755, Intel Xeon 6975P-C).", "r²SCAN+rVV10 single points in our DFT code, with a search for lower electronic states and Bader charges (96 atoms): 631 s on 8 vCPUs (AMD EPYC 9755).", "the phases, bands and saddle relaxed again in r²SCAN, in our DFT code, with steps from PET-MAD (96 atoms): 831 s on 8 vCPUs (AMD EPYC 9755).", "r²SCAN single points in our DFT code, with a search for lower electronic states (96 atoms): 350 s on 8 vCPUs (AMD EPYC 9755).", "the phases, bands and saddle relaxed again in PBEsol, in our DFT code, with steps from PET-MAD (96 atoms): 646 s on 8 vCPUs (AMD EPYC 9755).", "PBEsol single points in our DFT code, with a search for lower electronic states (96 atoms): 78 s on 8 vCPUs (AMD EPYC 9755).", "the phases, bands and saddle relaxed again in LDA, in our DFT code, with steps from PET-MAD (96 atoms): 579 s on 8 vCPUs (AMD EPYC 9755).", "LDA single points in our DFT code, with a search for lower electronic states (96 atoms): 100 s on 8 vCPUs (AMD EPYC 9755).", "HSE06 single points in our DFT code, with a search for lower electronic states (96 atoms): 32 s on one H100.", "r²SCAN+rVV10 single points in our DFT code, with a search for lower electronic states and Berry phases (96 atoms): 679 s on 8 vCPUs (AMD EPYC 9755).", "r²SCAN single points in our DFT code, with a search for lower electronic states and Berry phases (96 atoms): 590 s on 8 vCPUs (AMD EPYC 9755).", "PBEsol single points in our DFT code, with a search for lower electronic states and Berry phases (96 atoms): 208 s on 8 vCPUs (AMD EPYC 9755).", "LDA single points in our DFT code, with a search for lower electronic states and Berry phases (96 atoms): 140 s on 8 vCPUs (AMD EPYC 9755)."]}